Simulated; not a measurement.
{"formula": "Li2CdGeO4", "space_group": "Pmn2_1", "property": "effective masses", "method": {"name": "r²SCAN without spin–orbit coupling or phonons, as the bare bands' conductivity masses, averaged over each edge's carriers at 300 K", "program": "The DFT code and BoltzTraP2 26.3.1", "known_error": "In our tests against HSE06 with spin–orbit coupling, r²SCAN's mean masses were 8% off for the electrons of 12 semiconductors and 13% off for the holes of nine, which were mostly too light."}, "notes": ["A carrier's mass is the harmonic mean over directions.", "The distance to the next band is the least at one k-point, among the states within 0.1 eV of the edge.", "Coordinates of k are in the reciprocal axes of the conventional cell.", "The remaining notes are on the crystal's structure and ground state.", "The gap in r²SCAN is typically 20 to 30% too narrow, by our tests."], "structure": {"cell": {"a": 6.656, "b": 5.436, "c": 5.13}, "sites": [["Li", "4b", 0.25, 0.1705, 0], ["Cd", "2a", 0, 0.6834, 0.0039], ["Ge", "2a", 0, 0.3143, 0.4935], ["O", "2a", 0, 0.2957, 0.1507], ["O", "2a", 0, 0.6315, 0.5733], ["O", "4b", 0.2124, 0.1649, 0.6222]], "relaxed_in": "r²SCAN", "starting_structure": "a measured one from the Crystallography Open Database"}, "values": {"electron_mass_mₑ": 0.37, "electron_masses_by_direction_mₑ": {"along a": 0.33, "along c": 0.39, "along b": 0.41}, "electron_density_of_states_mass_mₑ": 0.37, "effective_density_of_conduction_states_at_300_K_per_cm3": 5.6e+18, "conduction_bottom_at": "Γ", "distance_to_the_next_conduction_band_eV": 2.66, "hole_mass_mₑ": 2.6, "hole_masses_by_direction_mₑ": {"along c": 1.2, "along a": 4.7, "along b": 14}, "hole_density_of_states_mass_mₑ": 6.6, "effective_density_of_valence_states_at_300_K_per_cm3": 4.2e+20, "valence_top_at": "zone-boundary point k = (0.5, 0, 0.5)", "distance_to_the_next_valence_band_eV": 0.0}, "ground_state": {"method": "r²SCAN", "program": "dft", "energy_above_hull_meV_per_atom": 0, "magnetic_order": "none"}, "notes_on_the_results": {"notes": ["Two bands meet at the valence top."]}, "run_times": {"this_property": ["r²SCAN single point with band energies, 2 runs (16 atoms, 54 k-points): 16 s (bands at 68 k-points) and 19 s (bands at 63 k-points) on 4 vCPUs (AMD EPYC).", "r²SCAN single point with band energies, 4 runs (16 atoms, 54 k-points): from 18 s to 22 s (both of those: bands at 320 k-points) on 16 vCPUs (AMD EPYC), summing to 80 s.", "BoltzTraP2, band interpolation and Boltzmann transport (16 atoms, 7 bands, 628 irreducible k-points): 25 s on 4 vCPUs (AMD EPYC).", "Together these used 25 vCPU-minutes."]}}